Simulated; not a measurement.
{"formula": "SrAg2PbBr6", "space_group": "R-3", "property": "orbital make-up of the electronic states", "method": {"name": "r²SCAN+rVV10, with Löwdin's projections of the states", "program": "our DFT code", "known_error": "In our tests on 61 crystals, our DFT code and VASP agreed within 0.05 eV on a centre and 1 point on a share nine times in ten, but another choice of orbitals often changes a share by 10 to 60% of itself, and typically moves a centre by 0.1 eV, or by 0.3 for an early metal's d and 0.7 for a metal's p."}, "notes": ["Our DFT code projects the states on free atoms' orbitals, made orthogonal by Löwdin's method, and our own script averages over energy, so counts and shares are approximate.", "A shell's centre is the mean energy of the middle 80% of its filled states, over all its element's atoms, and its marks are the means around their 10% and 90% points. Its count includes its share of the bonds, so a formally empty shell has one too.", "Energies are from the valence-band top, and states are counted down to −12 eV, or −17 for Pb 6s, Pb 6p and Br 4p. A shell may have gaps between its marks, so its centre is a mean and needn't be a level. Weight in a distant band can pull a mark far out, and the centre too.", "The shares of the highest filled and the lowest empty state are means over any states that are degenerate with them. Those within 0.3 eV can differ, since a flatter band nearby can outweigh that state.", "The rest of the states lies in shells that aren't named, such as most elements' outer s, or in no orbital, as between the atoms. At the lowest empty state it is so large that the named shells are a poor description. Most metals' empty p shells aren't projected on, so their neighbours' counts and shares take in part of that weight.", "The empty d shell of Sr is projected on for the shares, and not for the counts.", "The d shell of Sr is wide enough to take in part of the neighbours' states, so its weight in the filled states can be too high.", "These states are calculated without spin–orbit coupling, which would split Br 4p and Pb 6p.", "The remaining notes are on the crystal's structure and ground state.", "r²SCAN+rVV10 puts Cu's and Ag's filled d levels too high, so such a compound's gap is typically 1 to 2 eV too narrow, and can close.", "With spin–orbit coupling a gap in r²SCAN+rVV10 is usually too narrow, so it needn't be nearer the real one than the gap without."], "caution": "The crystal's structure or ground state is in some doubt; see the notes after the results.", "values": {"filled_shells": {"Ag 4d": {"electrons_per_atom": 9.9, "centre_eV": -2.09, "lower_mark_eV": -3.2, "upper_mark_eV": -0.5}, "Pb 6s": {"electrons_per_atom": 2.0, "centre_eV": -6.8, "lower_mark_eV": -8.1, "upper_mark_eV": -1.2}, "Pb 6p": {"electrons_per_atom": 1.4, "centre_eV": null, "lower_mark_eV": null, "upper_mark_eV": -1.4}, "Br 4p": {"electrons_per_atom": 5.6, "centre_eV": -2.16, "lower_mark_eV": -3.5, "upper_mark_eV": -0.5}}, "shares_within_0.3_eV_of_the_valence_band_top_percent": {"Br 4p": 61, "Ag 4d": 34, "Pb 6s": 2, "Pb 6p": 1, "the rest": 1}, "shares_within_0.3_eV_of_the_conduction_band_bottom_percent": {"Pb 6p": 46, "Br 4p": 13, "Sr 4d": 4, "the rest": 36}, "shares_of_the_highest_filled_state_percent": {"Br 4p": 63, "Ag 4d": 31, "Pb 6s": 5, "the rest": 1}, "shares_of_the_lowest_empty_state_percent": {"Pb 6p": 35, "Br 4p": 14, "Ag 4d": 1, "Sr 4d": 1, "the rest": 49}}, "structure": {"cell": {"a": 7.232, "c": 21.113}, "sites": [["Ag", "6c", 0, 0, 0.3318], ["Sr", "3a", 0, 0, 0], ["Pb", "3b", 0, 0, 0.5], ["Br", "18f", 0.0051, 0.3519, 0.9206]], "relaxed_in": "r²SCAN+rVV10", "starting_structure": "a calculated one from the Alexandria database"}, "ground_state": {"method": "r²SCAN+rVV10", "program": "our DFT code", "energy_above_hull_meV_per_atom": 52, "magnetic_order": "none"}, "notes_on_the_results": {"notes": ["Part of Pb 6p lies far down, among the s bands, which pull its lower mark down to −14.3 eV, and can pull its centre too, which comes out at −4.46 eV, so neither is given as a value.", "The remaining notes are on the crystal's structure and ground state.", "The crystal's relaxation began in space group P1 with 10 atoms in the primitive cell, and ended within 0.03 Å of the higher symmetry of space group R-3.", "Started from a learned potential's guess instead, DFT relaxes the crystal into another form, with space group R3 and 31.29 Å³ per atom, which is 7 meV per atom lower, and which the energy above the hull doesn't count."]}, "run_times": {"this_property": ["Our DFT code, r²SCAN+rVV10 single point with density of states, 2 runs (10 atoms, 4×4×4 k-mesh, 648-point k-mesh for the density of states): 1.7 min each on 16 vCPUs (Intel Xeon).", "Of these, the runs added for the analysis of the shells (methods run: r²SCAN+rVV10) used 27 vCPU-minutes.", "Of these, the runs added for the analysis of the band edges (methods run: r²SCAN+rVV10) used 27 vCPU-minutes.", "A calculation may also rest on runs that weren't added for it."]}}